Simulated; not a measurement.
{"formula": "Ca4As3", "space_group": "Pbam", "property": "point defect", "of": {"defect": "Sn on As's site", "site": ["As", "4f", 0, 0.5, 0.1218]}, "method": {"name": "DD-RSH-CAM supercell at one k-point, with the atoms held where r²SCAN+rVV10 left them after a search in PBEsol, and corrected for its size", "program": "VASP 6.6.1, with our DFT code for the band gap and the permittivities, and pydefect 0.10.1 for the correction", "known_error": "Four deep acceptors' levels were 0.4 to 1.2 eV deeper than measured."}, "notes": ["Charges from +1 to −1 were calculated, in a supercell of 56 atoms whose images lie 10.3 Å apart. There, at one mean-value k-point, away from Γ, VASP relaxed ten defect structures with PBEsol, and then, with r²SCAN+rVV10, the best at each charge that the defect held. A relaxation stops, often at its first step in the second functional, once it is predicted to gain under 4 meV more in the first or 8 meV in the second, and that gain is counted. One that runs out of steps may have up to 50 meV left. The size correction (after Kumagai and Oba) uses a static permittivity of 18 to 24 by axis. Of three sites it is on the one that is lowest at a charge of −1, by 0.52 and 1.30 eV in PBEsol. Its other charges were started only there, and on another site its levels may differ. Of the five sites that As has, only three were calculated.", "Only the nearest neighbours are listed, so longer bonds may be left out."], "caution": "The crystal's structure or ground state is in some doubt; see the notes after the results.", "values": {"host_band_gap_eV": 1.24, "stable_charges": [0, -1], "further_charges_may_be_stable": true, "transition_levels": [{"charges": "0/-1", "above_valence_band_eV": 0.26, "below_conduction_band_eV": 0.98}]}, "structure": {"cell": {"a": 11.48, "b": 12.018, "c": 10.346}, "sites": [["Ca", "4e", 0, 0, 0.1852], ["Ca", "4g", 0.1014, 0.2929, 0], ["Ca", "4g", 0.2261, 0.5766, 0], ["Ca", "4h", 0.1247, 0.1365, 0.5], ["Ca", "8i", 0.0938, 0.7357, 0.2725], ["Ca", "8i", 0.1762, 0.4338, 0.3235], ["As", "4f", 0, 0.5, 0.1218], ["As", "4g", 0.1394, 0.8571, 0], ["As", "4h", 0.0388, 0.5975, 0.5], ["As", "4h", 0.1354, 0.8864, 0.5], ["As", "8i", 0.1631, 0.1763, 0.2335]], "relaxed_in": "r²SCAN+rVV10", "starting_structure": "a measured one from the Crystallography Open Database"}, "ground_state": {"method": "r²SCAN+rVV10", "program": "our DFT code", "energy_above_hull_meV_per_atom": 0, "magnetic_order": "none"}, "notes_on_the_results": {"notes": ["VASP then ran DD-RSH-CAM on two of the defect's structures and on the perfect cell, with the atoms held. Those are the states that were stable in r²SCAN or might become so, and the hybrid hasn't tested any other charge. The valence-band top is the perfect cell's highest level, moved by r²SCAN's step from its k-point to the true top, and the gap of 1.2 eV is DD-RSH-CAM's by our DFT code. DD-RSH-CAM's share of exact exchange falls from 100% at short range to 12% at long range, which is the inverse of the crystal's electronic permittivity, and is half way between at 0.4 Å.", "As the Fermi level rises through the gap, the defect's charge goes from 0 to −1. (0/−1) lies 0.26 eV above the valence-band top and 0.98 eV below the conduction-band bottom. No positive state was found to be stable in the gap (but no starting structure put a second hole into the first one's distortion).", "Counting from the valence-band top, the study from r²SCAN+rVV10's energies, in HSE06's gap of 1.1 eV, has (0/−1) at 0.22 eV. That puts (0/−1) 0.91 eV below HSE06's conduction-band bottom. That study's energy at a charge of 0 isn't plain r²SCAN's, whose self-interaction tends to spread a carrier. The trapped hole's energy is taken from its orbital, as calculated in the same structure without that carrier.", "At a charge of −1, it has 1 As at 2.72 Å and 6 Ca at 3.01 to 3.10 Å, where As had 1 As at 2.52 Å and 6 Ca at 3.02 Å. At a charge of 0, with one unpaired electron and 43% of the atoms' spin on one Sn, it has 1 As at 2.70 Å and 6 Ca at 3.06 to 3.15 Å, where As had 1 As at 2.52 Å and 6 Ca at 3.02 Å.", "The remaining notes are on the crystal's structure and ground state.", "An estimate puts this formula's other structure higher. It rests on a stored DFT result in ABINIT's r²SCAN, shifted by a fit to the scale of our DFT code's r²SCAN+rVV10. Only the shift depends on a structure that a learned potential relaxed.", "At its size, the gap in r²SCAN+rVV10 is typically 20 to 40% too narrow, by our tests, and can be under half the real one."]}, "run_times": {"this_property": ["Our DFT code, r²SCAN DFPT permittivity and Born charges with their ground state (56 atoms, 3×3×3 k-mesh, further k-points of its own for the field's response): 8.2 min on 16 vCPUs (Intel Xeon).", "Our DFT code, RPA@r²SCAN dielectric matrix at one q-point with its ground state (56 atoms, 1 k-point, 5,954 empty bands, 100 eV screening cutoff): 17 min on 16 vCPUs (Intel Xeon).", "Our DFT code, DD-RSH-CAM single point (56 atoms, 4 k-points): 9.9 min on 32 vCPUs (Intel Xeon).", "Our DFT code, DD-RSH-CAM's screened stand-in single point with band energies (56 atoms, 4 k-points, bands at 1 k-point): 50 min on 32 vCPUs (Intel Xeon).", "Our DFT code, r²SCAN single point (56 atoms, 8 k-points): 45 s on 4 vCPUs (AMD EPYC).", "Our DFT code, r²SCAN single point (56 atoms, 36 k-points): 40 s on 16 vCPUs (AMD EPYC).", "Our DFT code, r²SCAN single point with band energies, 2 runs (56 atoms, 3×3×3 k-mesh): 30 s (bands at 8 k-points) and 70 s (bands at 42 k-points) on 16 vCPUs (AMD EPYC).", "Our DFT code, r²SCAN single point with band energies (56 atoms, 3×3×3 k-mesh, bands at 4 k-points): 80 s on 4 vCPUs (Intel Xeon 6975P-C).", "Our DFT code, HSE06 single point with band energies (56 atoms, 4 k-points, bands at 1 k-point): 35 min on 32 vCPUs (Intel Xeon).", "Our DFT code, r²SCAN DFPT Γ-point phonons, permittivity and Born charges with their ground state (56 atoms, 3×3×3 k-mesh, further k-points of its own for the field's response): 28 s on one H100 GPU.", "pydefect, finite-size charge corrections, 21 runs: 2 to 4 s each on 4 vCPUs (AMD EPYC), summing to 58 s.", "Its runs, timed or not, include those on the perfect crystal, and the semilocal search for the defect's structures."]}}